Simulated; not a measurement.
{"formula": "FePt3O8", "space_group": "P6_3mc", "property": "phonon spectrum", "method": {"name": "harmonic phonons by finite displacements in r²SCAN", "program": "The DFT code for the forces and phonopy 4.13 for the interpolation, with our own scripts for the force constants and sums", "known_error": "In our tests on crystals that r²SCAN makes magnetic metals, the highest optical frequency at Γ, without any longitudinal shift, was typically 4% from the measured one and at worst 19% (12 crystals), but it gave a stable ferromagnet (hcp Co) a large imaginary mode in two programs."}, "notes": ["The force constants are from frozen waves at 4 distinct wavevectors, on a superlattice that is at least 12 Å across.", "The electrons are smeared by 0.15 eV, which weakens any anomaly that comes from the Fermi surface.", "The sums over the modes are given whether or not the crystal survives to each temperature, and leave out anharmonicity, thermal expansion, the electrons' part and the spins' part.", "The k-points can move a metal's low modes far: in our tests a denser mesh raised one by half in one metal, and made a large imaginary one real in another.", "An instability that the Fermi surface causes between the calculated wavevectors could be missed, as could a weak one to a uniform strain.", "The Debye temperature is that of a Debye spectrum with the same mean frequency, and can lie far from the usual one, which rests on the sound waves.", "The dispersion's lines are in the reciprocal axes of the conventional cell, and run from Γ up to the wave that doubles the primitive cell. A point with * is interpolated, which is least sure for the lowest branches, and can make a real mode imaginary.", "The values leave out spin–orbit coupling.", "The remaining notes are on the crystal's structure and ground state.", "Without a U, r²SCAN can turn an insulating oxide or halide with moments into a metal.", "r²SCAN can give a metal moments that are too large, or that the real one lacks, and can choose the wrong order."], "caution": "Some of these results are doubtful; see the notes after them.", "structure": {"cell": {"a": 6.112, "c": 8.683}, "sites": [["Fe", "2b", "1/3", "2/3", 0], ["Pt", "6c", 0.1678, 0.8322, 0.2964], ["O", "2a", 0, 0, 0.1852], ["O", "2b", "1/3", "2/3", 0.4096], ["O", "6c", 0.1625, 0.8375, 0.9113], ["O", "6c", 0.4769, 0.5231, 0.1676]], "relaxed_in": "r²SCAN", "starting_structure": "a calculated one from the Alexandria database"}, "values": {"has_imaginary_modes": false, "highest_frequency_cm-1": 633, "optical_frequencies_at_gamma_cm-1": [64, 64, 97, 133, 138, 153, 153, 153, 153, 174, 174, 202, 202, 224, 226, 226, 229, 238, 238, 260, 260, 281, 281, 302, 310, 365, 365, 365, 369, 377, 377, 436, 443, 473, 478, 480, 480, 507, 507, 507, 520, 520, 539, 542, 542, 547, 552, 552, 554, 554, 558, 562, 568, 568, 569, 569, 572, 573, 573, 586, 586, 590, 598, 598, 605, 605, 613, 618, 622], "frequencies_at_zone_boundary_cm-1": {"A": [43, 43, 43, 43, 67, 67, 136, 136, 155, 155, 155, 155, 188, 188, 188, 188, 226, 226, 230, 230, 230, 230, 273, 273, 273, 273, 306, 306, 367, 367, 371, 371, 371, 371, 440, 440, 475, 475, 494, 494, 494, 494, 521, 521, 528, 528, 528, 528, 552, 552, 552, 552, 552, 552, 567, 567, 568, 568, 568, 568, 587, 587, 587, 587, 599, 599, 599, 599, 605, 605, 618, 618], "M": [73, 84, 85, 90, 102, 105, 117, 132, 141, 149, 151, 151, 187, 190, 191, 195, 204, 207, 207, 222, 232, 236, 263, 265, 284, 288, 289, 293, 340, 349, 353, 355, 384, 390, 423, 428, 482, 490, 494, 500, 509, 519, 522, 526, 530, 536, 538, 538, 539, 543, 544, 554, 560, 561, 565, 565, 569, 570, 571, 576, 580, 581, 583, 586, 593, 602, 609, 611, 612, 616, 628, 628], "L": [74, 74, 84, 84, 108, 108, 126, 126, 148, 148, 148, 148, 187, 187, 192, 192, 207, 207, 214, 214, 232, 232, 263, 263, 289, 289, 289, 289, 345, 345, 354, 354, 387, 387, 426, 426, 490, 490, 498, 498, 515, 515, 519, 519, 534, 534, 534, 534, 548, 548, 548, 548, 559, 559, 559, 559, 572, 572, 576, 576, 584, 584, 584, 584, 592, 592, 610, 610, 617, 617, 628, 628]}, "dispersion_cm-1": {"(ζ, 0, 0)": {"ζ = 0": [0, 0, 0, 64, 64, 97, 133, 138, 153, 153, 153, 153, 174, 174, 202, 202, 224, 226, 226, 229, 238, 238, 260, 260, 281, 281, 302, 310, 365, 365, 365, 369, 377, 377, 436, 443, 473, 478, 480, 480, 507, 507, 507, 520, 520, 539, 542, 542, 547, 551, 551, 554, 554, 558, 562, 568, 568, 569, 569, 572, 573, 573, 586, 586, 590, 598, 598, 605, 605, 613, 617, 622], "ζ = 1/4*": [36, 47, 77, 84, 87, 101, 130, 132, 134, 141, 147, 153, 181, 181, 199, 203, 217, 222, 225, 228, 235, 241, 262, 267, 277, 280, 287, 295, 355, 357, 360, 366, 377, 386, 430, 435, 479, 482, 484, 489, 504, 513, 517, 526, 530, 534, 535, 540, 545, 547, 548, 551, 556, 557, 562, 563, 567, 569, 571, 576, 581, 584, 595, 597, 598, 601, 603, 604, 609, 611, 612, 618], "ζ = 1/2": [73, 84, 85, 90, 102, 105, 117, 132, 141, 149, 151, 151, 187, 190, 191, 195, 204, 207, 207, 222, 232, 236, 263, 265, 284, 288, 289, 293, 340, 349, 353, 355, 384, 390, 423, 428, 482, 490, 494, 500, 509, 519, 522, 526, 530, 536, 538, 538, 539, 543, 544, 554, 560, 561, 565, 565, 569, 570, 571, 576, 580, 581, 583, 586, 593, 602, 609, 611, 612, 616, 628, 628]}, "(ζ, ζ, 0)": {"ζ = 0": [0, 0, 0, 64, 64, 97, 133, 138, 153, 153, 153, 153, 174, 174, 202, 202, 224, 226, 226, 229, 238, 238, 260, 260, 281, 281, 302, 310, 365, 365, 365, 369, 377, 377, 436, 443, 473, 478, 480, 480, 507, 507, 507, 520, 520, 539, 542, 542, 547, 551, 551, 554, 554, 558, 562, 568, 568, 569, 569, 572, 573, 573, 586, 586, 590, 598, 598, 605, 605, 613, 617, 622], "ζ = 1/3*": [81, 81, 91, 99, 115, 118, 118, 130, 140, 140, 150, 150, 164, 164, 194, 202, 202, 207, 229, 229, 236, 237, 258, 258, 283, 283, 294, 294, 336, 342, 353, 355, 387, 387, 423, 423, 492, 492, 493, 509, 510, 510, 522, 522, 530, 535, 535, 541, 541, 543, 558, 559, 559, 561, 565, 568, 568, 568, 571, 571, 581, 586, 586, 590, 595, 595, 600, 605, 610, 610, 633, 633], "ζ = 1/2": [73, 84, 85, 90, 102, 105, 117, 132, 141, 149, 151, 151, 187, 190, 191, 195, 204, 207, 207, 222, 232, 236, 263, 265, 284, 288, 289, 293, 340, 349, 353, 355, 384, 390, 423, 428, 482, 490, 494, 500, 509, 519, 522, 526, 530, 536, 538, 538, 539, 543, 544, 554, 560, 561, 565, 565, 569, 570, 571, 576, 580, 581, 583, 586, 593, 602, 609, 611, 612, 616, 628, 628]}, "(0, 0, ζ)": {"ζ = 0": [0, 0, 0, 64, 64, 97, 133, 138, 153, 153, 153, 153, 174, 174, 202, 202, 224, 226, 226, 229, 238, 238, 260, 260, 281, 281, 302, 310, 365, 365, 365, 369, 377, 377, 436, 443, 473, 478, 480, 480, 507, 507, 507, 520, 520, 539, 542, 542, 547, 551, 551, 554, 554, 558, 562, 568, 568, 569, 569, 572, 573, 573, 586, 586, 590, 598, 598, 605, 605, 613, 617, 622], "ζ = 1/4*": [23, 23, 35, 58, 58, 89, 134, 137, 154, 154, 154, 154, 178, 178, 198, 198, 225, 227, 227, 228, 235, 235, 265, 265, 279, 279, 303, 309, 365, 367, 367, 368, 375, 375, 437, 442, 474, 477, 484, 484, 504, 504, 511, 520, 520, 533, 537, 537, 548, 552, 552, 553, 553, 558, 562, 567, 567, 568, 568, 571, 579, 579, 587, 587, 596, 598, 598, 603, 603, 611, 617, 620], "ζ = 1/2": [43, 43, 43, 43, 67, 67, 136, 136, 155, 155, 155, 155, 188, 188, 188, 188, 226, 226, 230, 230, 230, 230, 273, 273, 273, 273, 306, 306, 367, 367, 371, 371, 371, 371, 440, 440, 475, 475, 494, 494, 494, 494, 521, 521, 528, 528, 528, 528, 552, 552, 552, 552, 552, 552, 567, 567, 568, 568, 568, 568, 587, 587, 587, 587, 599, 599, 599, 599, 605, 605, 618, 618]}}, "density_of_states": {"bin_width_cm-1": 40, "percent_of_modes": [0, 3, 5, 8, 5, 9, 4, 4, 4, 4, 3, 0, 9, 15, 17, 9]}, "mean_frequency_cm-1": 392, "mean_frequency_by_element_cm-1": {"Fe": 216, "Pt": 202, "O": 485}, "debye_temperature_of_the_mean_frequency_K": 752, "widest_gap_cm-1": 33, "branch_groups": [{"branches": 22, "range_cm-1": [0, 241], "kinetic_energy_percent": {"Pt": 63, "Fe": 22, "O": 15}}, {"branches": 6, "range_cm-1": [258, 310], "kinetic_energy_percent": {"O": 52, "Pt": 33, "Fe": 14}}, {"branches": 6, "range_cm-1": [336, 390], "kinetic_energy_percent": {"O": 90}}, {"branches": 2, "range_cm-1": [423, 443], "kinetic_energy_percent": {"O": 93}}, {"branches": 36, "range_cm-1": [473, 633], "kinetic_energy_percent": {"O": 95}}], "zero_point_energy_meV_per_atom": 72.9, "vibrational_free_energy_meV_per_atom": {"50 K": 73, "100 K": 71, "200 K": 64, "298 K": 50, "600 K": -28, "1000 K": -187}, "vibrational_entropy_J_per_K_mol_atoms": {"50 K": 1.1, "100 K": 4.0, "200 K": 10.7, "298 K": 17.1, "600 K": 31.7, "1000 K": 43.7}, "isochoric_heat_capacity_J_per_K_mol_atoms": {"50 K": 2.3, "100 K": 6.3, "200 K": 13.6, "298 K": 18.2, "600 K": 22.9, "1000 K": 24.2}, "isochoric_specific_heat_at_298_K_J_per_g_K": 0.284, "mean_on_site_force_constant_N_per_m": {"Fe": 166, "Pt": 682, "O": 238}, "rms_displacement_along_one_axis_at_298_K_Å": {"Fe": 0.071, "Pt": 0.057, "O": 0.075}, "rms_displacement_along_one_axis_at_0_K_Å": {"Fe": 0.04, "Pt": 0.025, "O": 0.051}, "rms_displacement_by_axis_at_298_K_Å": {"Fe": {"c": 0.072, "perpendicular to c": 0.07}, "Pt": {"c": 0.068, "perpendicular to c": 0.051}, "O": {"c": 0.082, "perpendicular to c": 0.071}}}, "ground_state": {"method": "r²SCAN", "program": "dft", "energy_above_hull_meV_per_atom": 94, "magnetic_order": "ferromagnetic"}, "notes_on_the_results": {"notes": ["The zone's boundary is listed only where a wave doubles the cell. The softest mode there has 78% of its kinetic energy on Pt and 16% on O, and moves the atoms mostly perpendicular to c.", "It's calculated as a metal, without LO–TO splitting, so if the real crystal has a gap, the top of each band of modes may be too low.", "The forces are those of its calculated ferromagnetic order at 0 K.", "The remaining notes are on the crystal's structure and ground state.", "The Fe ions lie on a symmetry axis and, by a rough count from the net moment, may have their d level partly filled. Uniform strains that split it led to no clearly lower state, but no run started from a Jahn–Teller distortion that alternates from ion to ion. So r²SCAN could have missed a gap that needs such a distortion, or an order of the orbitals or charges."]}, "run_times": {"this_property": ["r²SCAN single point, 70 runs (spin-polarised): from 25 s (24 atoms, 6×6×6 k-mesh) to 8.9 min (48 atoms, 108 k-points) on 16 vCPUs, summing to 2.5 h.", "phonopy, phonon spectrum and thermal properties from given force constants (24 atoms): 2 s on 4 vCPUs (Intel Xeon).", "phonopy, phonon density of states from given force constants (24 atoms): 2 s on 4 vCPUs (Intel Xeon).", "phonopy, phonon dispersion from given force constants (24 atoms): 2 s on 4 vCPUs (Intel Xeon).", "Together these used 41 vCPU-hours."]}}